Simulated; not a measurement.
{"formula": "Fe2Pt6Au", "space_group": "C2/m", "property": "relaxed structure and formation energy", "method": {"name": "r²SCAN", "program": "our DFT code", "known_error": "On magnetic metals in our tests, it missed measured formation enthalpies by 0.08 eV per atom and volumes by 2% on average. Its competing phases and elements may have used any of our builds. Put on one zero, their energies agreed within 0.13 meV per atom in nine of ten, but about one magnetic run in fifty ended in another state."}, "notes": ["A learned potential took the relaxation's first steps, and DFT finished it. No distortion of lower symmetry was looked for, except any that an order of spins or orbitals brings, so the crystal may be unstable against one.", "The values with spin–orbit coupling rest on a further run, with no atom moved and the spins started along c. All the others leave it out. In our tests on six compounds, our DFT code and VASP differed by 0.01 eV per atom on average in the coupling's effect on the formation energy.", "The hull is built from a list of measured and predicted phases of these elements, in the same method. Most of those were relaxed by a learned potential and then loosely by DFT, which in a few left the potential's cell as it was.", "In our tests the cohesive energies of 22 transition metals missed by 0.4 eV per atom on average, and a compound carries its elements' errors in proportion.", "The states at the Fermi level are averaged over about 0.1 eV.", "A label such as Pt1 counts that element's sites, in the structure's order.", "The formation energy is relative to ferromagnetic bcc Fe, fcc Pt and fcc Au.", "Our list of phases has no other structure of this formula, so none was compared.", "r²SCAN puts the magnetic metals Cr, Fe and Co too low in energy beside many of their compounds, so one that has been made can seem unstable, most of all where that element is among its competing phases. In our tests, the formation energies of CoSb, Co₂P, Zr₂Co, HfCo₂, FeGe, FeSi and Cr₃Si lay about 0.1 to 0.2 eV per atom above measured ones, but those of Pt's alloys with Cr or Fe (CrPt₃, FePt, FePt₃ and Fe₃Pt) lay about as far below.", "r²SCAN can give a metal moments that are too large, or that the real one lacks, and can choose the wrong order."], "values": {"formation_energy_eV_per_atom": -0.187, "energy_above_hull_meV_per_atom": 77, "cohesive_energy_eV_per_atom": 5.39, "band_gap_eV": 0.0, "states_at_fermi_level_per_eV_per_atom": 0.68, "unenhanced_sommerfeld_coefficient_mJ_per_K2_per_mol_of_atoms": 1.61, "density_g_per_cm3": 18.2, "volume_Å3_per_atom": 15.0, "magnetic_order": "ferromagnetic", "kind_of_order_is_decided_in_this_method": true, "net_moment_μB_per_formula_unit": 8.57, "formation_energy_with_spin_orbit_eV_per_atom": -0.176, "band_gap_with_spin_orbit_eV": 0.0, "states_at_fermi_level_with_spin_orbit_per_eV_per_atom": 0.7, "dimensions_of_bonding": 3, "is_polar": false, "nearest_neighbours_Å": {"Fe–Pt": 2.69, "Pt–Au": 2.75}, "neighbours": {"Fe": "10 Pt at 2.69 to 2.85 Å and 2 Au at 2.82 Å [cuboctahedron]", "Pt1": "3 Fe (1 at 2.69 and 2 at 2.79 Å), 1 Au at 2.75 Å and 8 Pt (3 at 2.76 and 5 at 2.79 Å) [cuboctahedron]", "Pt2": "3 Fe (1 at 2.71 and 2 at 2.72 Å) and 9 Pt at 2.72 to 2.82 Å [cuboctahedron]", "Pt3": "4 Fe (2 at 2.74, 1 at 2.80 and 1 at 2.85 Å), 5 Pt (2 at 2.76, 2 at 2.77 and 1 at 2.78 Å) and 3 Au at 2.77 Å [cuboctahedron]", "Au": "8 Pt (2 at 2.75 and 6 at 2.77 Å) and 4 Fe at 2.82 Å [cuboctahedron]"}, "shortest_distances_of_other_pairs_Å": {"Fe–Fe": 3.92, "Au–Au": 3.92}, "lowest_mixture_of_other_formulas": [{"formula": "FePt3", "space_group": "Pm-3m", "share_of_atoms": 0.889, "formation_energy_eV_per_atom": -0.297, "structure_is_from": "the Materials Project"}, {"formula": "Au", "share_of_atoms": 0.111}], "energy_above_that_mixture_meV_per_atom": 77}, "structure": {"cell": {"a": 8.754, "b": 3.918, "c": 8.285, "beta": 108.23}, "sites": [["Fe", "4i", 0.325, 0, 0.7712], ["Pt", "4i", 0.0017, 0, 0.6691], ["Pt", "4i", 0.3305, 0, 0.446], ["Pt", "4i", 0.3328, 0, 0.1116], ["Au", "2a", 0, 0, 0]], "relaxed_in": "r²SCAN", "before_relaxation": {"source": "a calculated one from the Alexandria database", "space_group": "C2/m", "cell": {"a": 8.839, "b": 3.933, "c": 8.344, "beta": 108.28}, "sites": [["Fe", "4i", 0.3261, 0, 0.7707], ["Pt", "4i", 0.0014, 0, 0.6692], ["Pt", "4i", 0.3297, 0, 0.4446], ["Pt", "4i", 0.332, 0, 0.112], ["Au", "2a", 0, 0, 0]]}}, "run_times": {"relaxation_and_ground_state": ["The learned potential PET-OMat, first guess at the structure, which DFT may not use (9 atoms): 9 s on 4 vCPUs (AMD EPYC).", "Our DFT code, r²SCAN single point, 5 runs (9 atoms): from 11 s (240 k-points, light settings) to 25 s (240 k-points, spin-polarised, light settings) on 4 vCPUs, summing to 92 s.", "Our DFT code, r²SCAN single point, 17 runs (spin-polarised): from 9 s (9 atoms, 320 k-points, light settings) to 60 s (36 atoms, 96 k-points, light settings) on 16 vCPUs, summing to 6.0 min.", "Our DFT code, r²SCAN relaxation, 3 runs (spin-polarised): from 21 s (9 atoms, 288 k-points, 5 steps) to 55 s (18 atoms, 150 k-points, 5 steps) on 16 vCPUs (AMD EPYC), summing to 2.0 min.", "Our DFT code, r²SCAN single point with band energies (9 atoms, 675 k-points, bands at 432 k-points, spin-polarised): 51 s on 16 vCPUs (AMD EPYC).", "Our DFT code, r²SCAN single point with density of states (9 atoms, 144 k-points, 1,152-point k-mesh for the density of states, spin-polarised): 16 s on 16 vCPUs (AMD EPYC).", "Our DFT code, r²SCAN+SOC single point with density of states (9 atoms, 144 k-points, 1,152-point k-mesh for the density of states): 69 s on 16 vCPUs (AMD EPYC).", "Together these used 2.9 vCPU-hours."]}}